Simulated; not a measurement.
{"formula": "Sr2LaTaO6", "space_group": "P2_1/c", "property": "Seebeck coefficient against doping and temperature", "of": {"carriers": "electrons"}, "method": {"name": "Boltzmann equation at a constant relaxation time, on r²SCAN's bands with spin–orbit coupling", "program": "The DFT code and BoltzTraP2 26.3.1", "known_error": "In our only tests with gaps over 1 eV in r²SCAN, on three oxides and TiCoSb, whose gaps reach 2.2 eV, it fell short of all 14 measured coefficients, typically by a third. Our checks add no k-points between the lines that a note describes, so a value can occasionally be off by several times what they show, above all where many bands cross near an edge, as in a supercell."}, "notes": ["Each mass is that of one parabolic band with as many electrons and the same conductivity or Seebeck coefficient.", "The values without an axis are for grains of all orientations side by side. In so low a symmetry the axes are the conductivity's principal ones, which are found anew at each doping and temperature.", "While one sign of carrier conducts, the coefficient depends on how the relaxation time changes with energy, and not on its length. The second set of values has scattering in proportion to the density of states, which in doped crystals missed measurements by more, nearly always falling short, and sometimes had the wrong sign.", "Doping only moves the Fermi level in the static crystal's bands, which is crude at 10²¹ per cm³. Phonon drag and polarons are left out, and whether the crystal can be so doped or so heated isn't calculated.", "The remaining notes are on the crystal's structure and ground state.", "In a wide-gap oxide of Ti, V, Nb, Ta, Mo or W, the gap in r²SCAN is typically 0 to 15% below the measured edge of absorption, by our tests."], "values": {"net_doping_per_cm3": [1e+18, 1e+19, 1e+20, 1e+21], "seebeck_coefficient_microvolt_per_K": {"300 K": [-489, -294, -130, -87], "600 K": [-632, -436, -257, -137], "900 K": [-723, -526, -334, -170]}, "seebeck_coefficient_with_scattering_by_density_of_states_microvolt_per_K": {"300 K": [-431, -237, -69, -9], "600 K": [-526, -329, -143, -36], "900 K": [-600, -402, -211, -71]}, "seebeck_coefficient_by_axis_microvolt_per_K": {"best conducting": {"300 K": [-487, -292, -126, -86], "600 K": [-627, -430, -251, -136], "900 K": [-721, -523, -332, -172]}, "second": {"300 K": [-490, -296, -132, -88], "600 K": [-636, -440, -260, -135], "900 K": [-724, -526, -335, -167]}, "third": {"300 K": [-491, -296, -132, -88], "600 K": [-636, -440, -260, -138], "900 K": [-726, -528, -337, -171]}}, "conductivity_over_relaxation_time_1e18_per_ohm_m_s": {"300 K": [0.028, 0.27, 2.5, 19], "600 K": [0.023, 0.23, 2.2, 18], "900 K": [0.019, 0.19, 1.9, 16]}, "conductivity_over_relaxation_time_by_axis_1e18_per_ohm_m_s": {"best conducting": {"300 K": [0.033, 0.33, 3.0, 21], "600 K": [0.027, 0.27, 2.5, 20], "900 K": [0.022, 0.22, 2.1, 18]}, "second": {"300 K": [0.026, 0.26, 2.4, 19], "600 K": [0.022, 0.22, 2.1, 18], "900 K": [0.019, 0.18, 1.8, 16]}, "third": {"300 K": [0.024, 0.23, 2.2, 17], "600 K": [0.02, 0.2, 1.9, 16], "900 K": [0.017, 0.17, 1.7, 15]}}, "fermi_level_above_the_conduction_band_bottom_eV": {"300 K": [-0.08, -0.02, 0.07, 0.22], "600 K": [-0.23, -0.11, 0.02, 0.2], "900 K": [-0.42, -0.24, -0.06, 0.16]}, "conductivity_mass_in_electron_masses": {"300 K": [1.0, 1.0, 1.1, 1.5], "600 K": [1.2, 1.2, 1.3, 1.6], "900 K": [1.5, 1.5, 1.5, 1.7]}, "seebeck_mass_in_electron_masses": {"300 K": [0.97, 0.97, 1.1, 3.1], "600 K": [1.5, 1.5, 1.7, 2.7], "900 K": [2.0, 2.0, 2.1, 2.5]}, "highest_power_factor_over_relaxation_time_1e10_W_per_m_K2_s": {"300 K": 14, "600 K": 34, "900 K": 48}, "doping_at_that_power_factor_per_cm3": {"300 K": 1e+21, "600 K": 1e+21, "900 K": 1e+21}, "seebeck_coefficient_at_that_power_factor_microvolt_per_K": {"300 K": -87, "600 K": -137, "900 K": -170}, "with_a_coefficient_of_at_least_100_microvolt_per_K": {"highest_power_factor_over_relaxation_time_1e10_W_per_m_K2_s": {"300 K": 5.1}, "doping_at_that_power_factor_per_cm3": {"300 K": 2e+20}, "seebeck_coefficient_at_that_power_factor_microvolt_per_K": {"300 K": -100}}, "gap_of_these_bands_eV": 4.27}, "structure": {"cell": {"a": 5.889, "b": 6.069, "c": 10.254, "beta": 124.73}, "sites": [["Sr", "4e", 0.2606, 0.0467, 0.7475], ["La", "2a", 0, 0, 0], ["Ta", "2d", 0.5, 0, 0.5], ["O", "4e", 0.1748, 0.0415, 0.2751], ["O", "4e", 0.2741, 0.6826, 0.048], ["O", "4e", 0.3829, 0.2286, 0.0601]], "relaxed_in": "r²SCAN", "starting_structure": "a calculated one from the Alexandria database"}, "ground_state": {"method": "r²SCAN", "program": "dft", "energy_above_hull_meV_per_atom": 5, "magnetic_order": "none"}, "notes_on_the_results": {"notes": ["The bands have a gap of 4.27 eV, against a gap of 4.31 eV without spin–orbit coupling. r²SCAN puts empty f bands too low and filled ones too high, so these results would be unreliable if the narrow f bands of La lay near a band edge, which this calculation doesn't tell.", "Within 0.3 eV of their bottom, the conduction bands have minima at Γ (one valley), at Γ (one valley, 0.16 eV higher), at the zone-boundary point k = (0.5, 0.5, −0.5) (one valley, 0.19 eV higher) and at the zone-boundary point k = (0.5, 0.5, −0.5) (one valley, 0.23 eV higher). Here k is in the reciprocal axes of the conventional cell. Valleys with a barrier of under 15 meV between them count as one. Where two bands cross, the interpolation can make the crossing look like a valley.", "The sums count the calculated bands' states within 1.2 eV of the band edges, with BoltzTraP2's limit on the Fermi function's argument (fd._FD_XMAX) set to 60. For the second set, our script finds the mean squared velocity at each energy in bins of 0.005 meV, on up to eight randomly shifted k-meshes.", "BoltzTraP2 interpolated the bands from 1,104 k-points that symmetry leaves distinct, and misses further points near the edges by about 1 meV. The crystal's lattice planes lie up to 8.4 Å apart, so each k-point near a band edge was put on a line of 16 across the zone, at right angles to those planes. As a check, the sums were repeated with lines of half as many, and with a Fourier series that is smoother from one line to the next, each time with other random shifts. That changes the given tables of Seebeck coefficients and conductivities by 1% or less, with a coefficient's size taken as at least 86 μV/K and at most 500.", "The highest power factor is sought among the dopings of 10¹⁷ to 10²¹ per cm³ that give the coefficient the carriers' own sign, and leave the Fermi level within 0.5 eV of the gap. At 300, 600 and 900 K it is still rising at one of those limits. At 300 K its coefficient is under 100 μV/K in size, so the carriers' own conduction of heat would leave a poor thermoelectric."]}, "run_times": {"this_property": ["r²SCAN+SOC single point with band energies, 2 runs (20 atoms, 36 k-points): 28 s (bands at 45 k-points) and 96 s (bands at 172 k-points) on 16 vCPUs.", "r²SCAN+SOC single point with band energies, 4 runs (20 atoms, 36 k-points): from 3.8 min to 7.3 min (both of those: bands at 233 k-points) on 16 vCPUs (Intel Xeon), summing to 19 min.", "BoltzTraP2, band interpolation and Boltzmann transport, 3 runs (20 atoms, 24 bands): from 30 s (560 irreducible k-points) to 35 s (1,104 irreducible k-points) on 4 vCPUs, summing to 98 s.", "BoltzTraP2, band interpolation and search for valleys (20 atoms, 24 bands, 177 irreducible k-points): 2 s on 4 vCPUs (AMD EPYC).", "Together these used 5.9 vCPU-hours."]}}